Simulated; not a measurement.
{"material": "amorphous Hf₀.₈Mg₀.₂O₁.₁N₀.₄₇ on GaN", "family": "amorphous insulators on GaN and silicon carbide", "design": {"channel": "GaN", "host": "Hf", "guest": "Mg", "share": 0.2, "nitrogen": 0.3}, "what": "one periodic stack of amorphous Hf₀.₈Mg₀.₂O₁.₁N₀.₄₇ and GaN(0001), with two interfaces", "formula": "Ga120Hf36Mg9H18N144O54", "method": "Quenched from the melt with the learned potential PET-MAD, and partly relaxed in r²SCAN with the channel's inner planes held. The barriers use this stack's line-up, HSE06 edges for the channel, and dielectric-dependent PBE0 edges for the vibrating glass. The channel is two mirrored halves, whose backs are capped with hydrogen and face each other across a gap.", "check_against_measurements": {"summary": "Barriers for holes were compared with 18 photoemission values from three groups, mostly of simple oxides on GaN. A change of insulator within one group's values was 0.63 eV off, against 1.03 eV for predicting no change, but among the metal oxides alone it was hardly better than predicting no change. Barriers for electrons failed the same check (1.6 eV off, no better than no change), and oxynitrides, the interface's own dipole and the other properties are unchecked.", "properties": {"barrier for holes": {"bar": "missed, with an error in a change of 0.63 eV, where 0.5 was allowed and predicting no change gives 1.03", "least_change_taken_as_resolved": "0.65 eV"}}, "failed": {"barrier for electrons": "an error in a change of 1.63 eV, against a bar of 0.50 and 1.60 for predicting no change"}}, "known_limit": "Against 12 measured cases on GaN and SiC, ten of this method's conduction edges were within about 0.8 eV, as often high as low. MgO's was about 3 eV too low, and that of an oxide of Al and Ti 1.5 eV too high. So a change in the barrier for electrons between insulators was no better than predicting none.", "caveats": ["By our own rule, a cell is partly crystallised if its cations' strongest Bragg peak is over half a perfect crystal's. Glassy ones have 0.15 to 0.4 of it, and some lie between.", "The hybrid's gaps of these glasses can miss those of real films by about 2 eV either way. Silica's is 9.9 eV against a measured 8.9 (Afanas'ev and Stesmans, 2000), and MgO's barriers on GaN are 2.3 eV for holes and 0.1 for electrons, against a measured 1.2 and 2.8 (Supardan and colleagues, 2019)."], "against_photoemission": "This very pair wasn't compared. In the check's HfO₂ on GaN, the barrier for holes is 0.31 eV above the median of 2 series of measurements (whose values span 1.3 eV). Nitrogen moves the valence edge, and this design may miss by another amount.", "quench_ps": 13.8, "partly_crystallised": false, "strongest_bragg_peak_of_the_cations": 0.34, "barriers_ev": {"electrons": 0.825, "holes": 0.503}, "r2scan_gap_at_one_k_point_ev": 2.349, "largest_force_left_ev_angstrom": 0.119, "structure_from_learned_potential": {"lattice_angstrom": [[9.567, 5.524, 0.0], [-9.567, 5.524, 0.0], [0.0, 0.0, 46.765]], "sites_fractional": [["Ga", 0.0035, 0.5065, 0.6005], ["Ga", 0.1661, 0.8383, 0.5985], ["Ga", 0.0021, 0.0057, 0.6002], ["Ga", 0.1704, 0.3367, 0.5988], ["Ga", 0.334, 0.6719, 0.6006], ["Ga", 0.3384, 0.1724, 0.6011], ["Ga", 0.503, 0.5008, 0.598], ["Ga", 0.6716, 0.8416, 0.5973], ["Ga", 0.5031, 0.0055, 0.5992], ["Ga", 0.6717, 0.3386, 0.6008], ["Ga", 0.8369, 0.6717, 0.6013], ["Ga", 0.832, 0.1688, 0.5994], ["N", 0.1686, 0.6718, 0.5861], ["N", 0.334, 0.0052, 0.5861], ["N", 0.17, 0.1688, 0.5865], ["N", 0.3367, 0.5049, 0.5864], ["N", 0.5023, 0.8373, 0.5854], ["N", 0.5049, 0.3359, 0.5862], ["N", 0.6706, 0.6708, 0.5865], ["N", 0.8382, 0.006, 0.5854], ["N", 0.6688, 0.1734, 0.5857], ["N", 0.8349, 0.5054, 0.5868], ["N", 0.9988, 0.8375, 0.5864], ["N", 0.0018, 0.3372, 0.5862], ["Ga", 0.1669, 0.6669, 0.5444], ["Ga", 0.3336, 0.0011, 0.5444], ["Ga", 0.1674, 0.1666, 0.5446], ["Ga", 0.3335, 0.5009, 0.5444], ["Ga", 0.4997, 0.8336, 0.5441], ["Ga", 0.5007, 0.3328, 0.5444], ["Ga", 0.6679, 0.6672, 0.5443], ["Ga", 0.8346, 0.0013, 0.5439], ["Ga", 0.6669, 0.1678, 0.5443], ["Ga", 0.8334, 0.5005, 0.5449], ["Ga", 0.9994, 0.8337, 0.5445], ["Ga", 0.0001, 0.3339, 0.5445], ["N", 0.0, 0.5, 0.5307], ["N", 0.1667, 0.8333, 0.5307], ["N", 0.0, 0.0, 0.5307], ["N", 0.1667, 0.3333, 0.5307], ["N", 0.3333, 0.6667, 0.5307], ["N", 0.3333, 0.1667, 0.5307], ["N", 0.5, 0.5, 0.5307], ["N", 0.6667, 0.8333, 0.5307], ["N", 0.5, 0.0, 0.5307], ["N", 0.6667, 0.3333, 0.5307], ["N", 0.8333, 0.6667, 0.5307], ["N", 0.8333, 0.1667, 0.5307], ["Ga", 0.0, 0.5, 0.4889], ["Ga", 0.1667, 0.8333, 0.4889], ["Ga", 0.0, 0.0, 0.4889], ["Ga", 0.1667, 0.3333, 0.4889], ["Ga", 0.3333, 0.6667, 0.4889], ["Ga", 0.3333, 0.1667, 0.4889], ["Ga", 0.5, 0.5, 0.4889], ["Ga", 0.6667, 0.8333, 0.4889], ["Ga", 0.5, 0.0, 0.4889], ["Ga", 0.6667, 0.3333, 0.4889], ["Ga", 0.8333, 0.6667, 0.4889], ["Ga", 0.8333, 0.1667, 0.4889], ["N", 0.1667, 0.6667, 0.4752], ["N", 0.3333, 1.0, 0.4752], ["N", 0.1667, 0.1667, 0.4752], ["N", 0.3333, 0.5, 0.4752], ["N", 0.5, 0.8333, 0.4752], ["N", 0.5, 0.3333, 0.4752], ["N", 0.6667, 0.6667, 0.4752], ["N", 0.8333, 1.0, 0.4752], ["N", 0.6667, 0.1667, 0.4752], ["N", 0.8333, 0.5, 0.4752], ["N", 0.0, 0.8333, 0.4752], ["N", 1.0, 0.3333, 0.4752], ["Ga", 0.1667, 0.6667, 0.4334], ["Ga", 0.3333, 1.0, 0.4334], ["Ga", 0.1667, 0.1667, 0.4334], ["Ga", 0.3333, 0.5, 0.4334], ["Ga", 0.5, 0.8333, 0.4334], ["Ga", 0.5, 0.3333, 0.4334], ["Ga", 0.6667, 0.6667, 0.4334], ["Ga", 0.8333, 1.0, 0.4334], ["Ga", 0.6667, 0.1667, 0.4334], ["Ga", 0.8333, 0.5, 0.4334], ["Ga", 0.0, 0.8333, 0.4334], ["Ga", 1.0, 0.3333, 0.4334], ["N", 0.0, 0.5, 0.4197], ["N", 0.1667, 0.8333, 0.4197], ["N", 0.0, 0.0, 0.4197], ["N", 0.1667, 0.3333, 0.4197], ["N", 0.3333, 0.6667, 0.4197], ["N", 0.3333, 0.1667, 0.4197], ["N", 0.5, 0.5, 0.4197], ["N", 0.6667, 0.8333, 0.4197], ["N", 0.5, 0.0, 0.4197], ["N", 0.6667, 0.3333, 0.4197], ["N", 0.8333, 0.6667, 0.4197], ["N", 0.8333, 0.1667, 0.4197], ["Ga", 0.0, 0.5, 0.3778], ["Ga", 0.1667, 0.8333, 0.3778], ["Ga", 0.0, 0.0, 0.3778], ["Ga", 0.1667, 0.3333, 0.3778], ["Ga", 0.3333, 0.6667, 0.3778], ["Ga", 0.3333, 0.1667, 0.3778], ["Ga", 0.5, 0.5, 0.3778], ["Ga", 0.6667, 0.8333, 0.3778], ["Ga", 0.5, 0.0, 0.3778], ["Ga", 0.6667, 0.3333, 0.3778], ["Ga", 0.8333, 0.6667, 0.3778], ["Ga", 0.8333, 0.1667, 0.3778], ["N", 0.1667, 0.6667, 0.3641], ["N", 0.3333, 1.0, 0.3641], ["N", 0.1667, 0.1667, 0.3641], ["N", 0.3333, 0.5, 0.3641], ["N", 0.5, 0.8333, 0.3641], ["N", 0.5, 0.3333, 0.3641], ["N", 0.6667, 0.6667, 0.3641], ["N", 0.8333, 1.0, 0.3641], ["N", 0.6667, 0.1667, 0.3641], ["N", 0.8333, 0.5, 0.3641], ["N", 0.0, 0.8333, 0.3641], ["N", 1.0, 0.3333, 0.3641], ["H", 0.3333, 1.0, 0.3423], ["H", 0.1667, 0.1667, 0.3423], ["H", 0.3333, 0.5, 0.3423], ["H", 0.5, 0.8333, 0.3423], ["H", 0.6667, 0.6667, 0.3423], ["H", 0.6667, 0.1667, 0.3423], ["H", 0.8333, 0.5, 0.3423], ["H", 0.0, 0.8333, 0.3423], ["H", 1.0, 0.3333, 0.3423], ["Ga", 0.9986, 0.4967, 0.0007], ["Ga", 0.1619, 0.8303, 0.0009], ["Ga", 0.9963, 0.9985, 0.0004], ["Ga", 0.1657, 0.3324, 0.0001], ["Ga", 0.3344, 0.6666, 0.9989], ["Ga", 0.3303, 0.1639, 0.0024], ["Ga", 0.498, 0.4993, 0.9997], ["Ga", 0.6657, 0.8309, 0.998], ["Ga", 0.4993, 0.9976, 0.9996], ["Ga", 0.6642, 0.3292, 0.9998], ["Ga", 0.8298, 0.6611, 0.0], ["Ga", 0.8293, 0.1648, 0.0007], ["N", 0.1674, 0.6649, 0.0139], ["N", 0.3323, 0.9979, 0.0141], ["N", 0.1637, 0.1651, 0.0141], ["N", 0.3324, 0.4991, 0.0133], ["N", 0.5006, 0.8312, 0.0131], ["N", 0.4973, 0.3331, 0.0135], ["N", 0.6644, 0.6647, 0.0128], ["N", 0.8291, 0.9971, 0.0136], ["N", 0.6636, 0.1634, 0.0144], ["N", 0.8311, 0.497, 0.014], ["N", 0.9939, 0.8303, 0.0139], ["N", 0.9984, 0.3293, 0.0134], ["Ga", 0.1673, 0.6664, 0.0555], ["Ga", 0.3337, 0.9994, 0.0558], ["Ga", 0.1661, 0.1666, 0.0558], ["Ga", 0.3334, 0.5003, 0.0553], ["Ga", 0.5004, 0.8332, 0.055], ["Ga", 0.5004, 0.3339, 0.0555], ["Ga", 0.6667, 0.6669, 0.0551], ["Ga", 0.8323, 0.9993, 0.0553], ["Ga", 0.6661, 0.1661, 0.0557], ["Ga", 0.8331, 0.4998, 0.0555], ["Ga", 0.9991, 0.8328, 0.0556], ["Ga", 0.9998, 0.3328, 0.0555], ["N", 0.0, 0.5, 0.0692], ["N", 0.1667, 0.8333, 0.0692], ["N", 0.0, 0.0, 0.0692], ["N", 0.1667, 0.3333, 0.0692], ["N", 0.3333, 0.6667, 0.0692], ["N", 0.3333, 0.1667, 0.0692], ["N", 0.5, 0.5, 0.0692], ["N", 0.6667, 0.8333, 0.0692], ["N", 0.5, 0.0, 0.0692], ["N", 0.6667, 0.3333, 0.0692], ["N", 0.8333, 0.6667, 0.0692], ["N", 0.8333, 0.1667, 0.0692], ["Ga", 0.0, 0.5, 0.1111], ["Ga", 0.1667, 0.8333, 0.1111], ["Ga", 0.0, 0.0, 0.1111], ["Ga", 0.1667, 0.3333, 0.1111], ["Ga", 0.3333, 0.6667, 0.1111], ["Ga", 0.3333, 0.1667, 0.1111], ["Ga", 0.5, 0.5, 0.1111], ["Ga", 0.6667, 0.8333, 0.1111], ["Ga", 0.5, 0.0, 0.1111], ["Ga", 0.6667, 0.3333, 0.1111], ["Ga", 0.8333, 0.6667, 0.1111], ["Ga", 0.8333, 0.1667, 0.1111], ["N", 0.1667, 0.6667, 0.1248], ["N", 0.3333, 1.0, 0.1248], ["N", 0.1667, 0.1667, 0.1248], ["N", 0.3333, 0.5, 0.1248], ["N", 0.5, 0.8333, 0.1248], ["N", 0.5, 0.3333, 0.1248], ["N", 0.6667, 0.6667, 0.1248], ["N", 0.8333, 1.0, 0.1248], ["N", 0.6667, 0.1667, 0.1248], ["N", 0.8333, 0.5, 0.1248], ["N", 0.0, 0.8333, 0.1248], ["N", 1.0, 0.3333, 0.1248], ["Ga", 0.1667, 0.6667, 0.1666], ["Ga", 0.3333, 1.0, 0.1666], ["Ga", 0.1667, 0.1667, 0.1666], ["Ga", 0.3333, 0.5, 0.1666], ["Ga", 0.5, 0.8333, 0.1666], ["Ga", 0.5, 0.3333, 0.1666], ["Ga", 0.6667, 0.6667, 0.1666], ["Ga", 0.8333, 1.0, 0.1666], ["Ga", 0.6667, 0.1667, 0.1666], ["Ga", 0.8333, 0.5, 0.1666], ["Ga", 0.0, 0.8333, 0.1666], ["Ga", 1.0, 0.3333, 0.1666], ["N", 0.0, 0.5, 0.1803], ["N", 0.1667, 0.8333, 0.1803], ["N", 0.0, 0.0, 0.1803], ["N", 0.1667, 0.3333, 0.1803], ["N", 0.3333, 0.6667, 0.1803], ["N", 0.3333, 0.1667, 0.1803], ["N", 0.5, 0.5, 0.1803], ["N", 0.6667, 0.8333, 0.1803], ["N", 0.5, 0.0, 0.1803], ["N", 0.6667, 0.3333, 0.1803], ["N", 0.8333, 0.6667, 0.1803], ["N", 0.8333, 0.1667, 0.1803], ["Ga", 0.0, 0.5, 0.2221], ["Ga", 0.1667, 0.8333, 0.2221], ["Ga", 0.0, 0.0, 0.2221], ["Ga", 0.1667, 0.3333, 0.2221], ["Ga", 0.3333, 0.6667, 0.2221], ["Ga", 0.3333, 0.1667, 0.2221], ["Ga", 0.5, 0.5, 0.2221], ["Ga", 0.6667, 0.8333, 0.2221], ["Ga", 0.5, 0.0, 0.2221], ["Ga", 0.6667, 0.3333, 0.2221], ["Ga", 0.8333, 0.6667, 0.2221], ["Ga", 0.8333, 0.1667, 0.2221], ["N", 0.1667, 0.6667, 0.2358], ["N", 0.3333, 1.0, 0.2358], ["N", 0.1667, 0.1667, 0.2358], ["N", 0.3333, 0.5, 0.2358], ["N", 0.5, 0.8333, 0.2358], ["N", 0.5, 0.3333, 0.2358], ["N", 0.6667, 0.6667, 0.2358], ["N", 0.8333, 1.0, 0.2358], ["N", 0.6667, 0.1667, 0.2358], ["N", 0.8333, 0.5, 0.2358], ["N", 0.0, 0.8333, 0.2358], ["N", 1.0, 0.3333, 0.2358], ["H", 0.3333, 1.0, 0.2576], ["H", 0.1667, 0.1667, 0.2576], ["H", 0.3333, 0.5, 0.2576], ["H", 0.5, 0.8333, 0.2576], ["H", 0.6667, 0.6667, 0.2576], ["H", 0.6667, 0.1667, 0.2576], ["H", 0.8333, 0.5, 0.2576], ["H", 0.0, 0.8333, 0.2576], ["H", 1.0, 0.3333, 0.2576], ["O", 0.2111, 0.8901, 0.7414], ["N", 0.6704, 0.8248, 0.9559], ["N", 0.6688, 0.8155, 0.7476], ["N", 0.8194, 0.1575, 0.6399], ["Mg", 0.4955, 0.3258, 0.9425], ["O", 0.1435, 0.6716, 0.7715], ["Hf", 0.9171, 0.2958, 0.7233], ["Hf", 0.8167, 0.9938, 0.6679], ["O", 0.3445, 0.7042, 0.854], ["O", 0.0076, 0.1627, 0.9107], ["O", 0.1656, 0.0028, 0.9116], ["O", 0.9017, 0.1249, 0.7439], ["O", 0.1748, 0.8404, 0.8623], ["O", 0.9573, 0.1733, 0.8585], ["Hf", 0.7919, 0.453, 0.8781], ["O", 0.1881, 0.3347, 0.9597], ["Hf", 0.5035, 0.3537, 0.6668], ["Hf", 0.3072, 0.3508, 0.734], ["N", 0.4989, 0.0135, 0.6388], ["O", 0.6841, 0.8428, 0.6377], ["O", 0.4108, 0.9911, 0.7997], ["O", 0.4777, 0.2209, 0.7456], ["O", 0.8531, 0.9729, 0.7989], ["Hf", 0.3374, 0.8396, 0.7677], ["Hf", 0.326, 0.5031, 0.9331], ["O", 0.8521, 0.7988, 0.9101], ["O", 0.2964, 0.1625, 0.8635], ["Hf", 0.7671, 0.1313, 0.8442], ["Hf", 0.5717, 0.1562, 0.7776], ["Mg", 0.1906, 0.5322, 0.7529], ["O", 0.6737, 0.0062, 0.9125], ["N", 0.9906, 0.4962, 0.6403], ["N", 0.6956, 0.0361, 0.6934], ["Hf", 0.9924, 0.3236, 0.6552], ["O", 0.3536, 0.2158, 0.6398], ["O", 0.8208, 0.6499, 0.9588], ["Hf", 0.0155, 0.8571, 0.6671], ["N", 0.4767, 0.1623, 0.9096], ["O", 0.5215, 0.5103, 0.6386], ["Hf", 0.6636, 0.4203, 0.7427], ["Mg", 0.8377, 0.4811, 0.9446], ["O", 0.8096, 0.1483, 0.9602], ["N", 0.8541, 0.3301, 0.8582], ["O", 0.3191, 0.468, 0.7699], ["N", 0.4934, 0.9917, 0.9584], ["O", 0.7146, 0.1272, 0.8023], ["N", 0.6581, 0.3193, 0.9602], ["O", 0.2088, 0.1473, 0.7357], ["Hf", 0.1583, 0.1588, 0.9373], ["O", 0.509, 0.1979, 0.6888], ["O", 0.8245, 0.3328, 0.9131], ["N", 0.3834, 0.9118, 0.6975], ["O", 0.3723, 0.7082, 0.7417], ["Hf", 0.1975, 0.6896, 0.883], ["N", 0.3378, 0.6612, 0.9576], ["Hf", 0.6384, 0.4956, 0.8241], ["O", 0.9645, 0.9242, 0.8519], ["Hf", 0.7467, 0.0018, 0.7685], ["Hf", 0.9635, 0.7742, 0.8763], ["N", 0.8086, 0.6277, 0.8502], ["O", 0.6755, 0.352, 0.6431], ["Mg", 0.1859, 0.1909, 0.6624], ["Hf", 0.4702, 0.8715, 0.8311], ["O", 0.1713, 0.4895, 0.9005], ["O", 0.3226, 0.1604, 0.961], ["O", 0.6069, 0.3413, 0.8545], ["Hf", 0.3593, 0.026, 0.8776], ["O", 0.1365, 0.3642, 0.7278], ["Mg", 0.9871, 0.8302, 0.9439], ["N", 0.5615, 0.7171, 0.6939], ["O", 0.8527, 0.3392, 0.6859], ["N", 0.499, 0.6576, 0.9095], ["N", 0.3294, 0.8457, 0.9087], ["N", 0.995, 0.0089, 0.9597], ["O", 0.4809, 0.4868, 0.8521], ["N", 0.9883, 0.6138, 0.8957], ["O", 0.1581, 0.3241, 0.6383], ["O", 0.6389, 0.382, 0.788], ["Hf", 0.3343, 0.0623, 0.7151], ["O", 0.524, 0.0467, 0.8547], ["Hf", 0.641, 0.1462, 0.6665], ["Mg", 0.4958, 0.6626, 0.8661], ["O", 0.8324, 0.6273, 0.744], ["Hf", 0.8299, 0.01, 0.9378], ["Hf", 0.9783, 0.3196, 0.8911], ["O", 0.1628, 0.8496, 0.6388], ["Hf", 0.3318, 0.8533, 0.6568], ["N", 0.1533, 0.8297, 0.961], ["Hf", 0.0337, 0.6873, 0.7367], ["Hf", 0.531, 0.8714, 0.7157], ["Hf", 0.784, 0.8293, 0.8277], ["Hf", 0.3163, 0.9827, 0.9407], ["O", 0.7563, 0.2968, 0.7461], ["N", 0.6491, 0.8829, 0.8454], ["N", 0.8808, 0.8792, 0.6961], ["Hf", 0.6467, 0.1692, 0.9346], ["O", 0.6834, 0.4911, 0.696], ["O", 0.8614, 0.68, 0.6421], ["Mg", 0.1576, 0.6613, 0.9488], ["N", 0.6363, 0.6564, 0.8042], ["O", 0.9984, 0.0022, 0.641], ["O", 0.3321, 0.3299, 0.9138], ["Mg", 0.0197, 0.0699, 0.7194], ["Hf", 0.5072, 0.6466, 0.772], ["Hf", 0.7141, 0.7119, 0.7169], ["O", 0.6419, 0.4724, 0.9076], ["O", 0.3503, 0.3434, 0.6914], ["Hf", 0.8598, 0.5204, 0.6659], ["O", 0.0182, 0.5053, 0.7302], ["N", 0.3479, 0.6892, 0.6411], ["Hf", 0.6663, 0.6577, 0.9317], ["N", 0.5535, 0.9975, 0.7527], ["O", 0.0008, 0.498, 0.9617], ["O", 0.4404, 0.7651, 0.7946], ["O", 0.1821, 0.026, 0.6859], ["O", 0.0015, 0.6908, 0.692], ["Hf", 0.5137, 0.6763, 0.6537], ["Mg", 0.0886, 0.1055, 0.8676], ["Hf", 0.4586, 0.3405, 0.8805], ["O", 0.9967, 0.1813, 0.686], ["O", 0.5405, 0.5147, 0.7413], ["O", 0.4986, 0.5011, 0.9578], ["Hf", 0.4979, 0.8294, 0.9327]]}, "structure_after_r2scan": {"lattice_angstrom": [[9.567, 5.524, 0.0], [-9.567, 5.524, 0.0], [0.0, 0.0, 46.765]], "sites_fractional": [["Ga", 0.0039, 0.5045, 0.6009], ["Ga", 0.1665, 0.8368, 0.5984], ["Ga", 0.0022, 0.0035, 0.6006], ["Ga", 0.1704, 0.3346, 0.5991], ["Ga", 0.335, 0.6706, 0.6009], ["Ga", 0.3382, 0.1703, 0.6011], ["Ga", 0.5037, 0.4989, 0.5981], ["Ga", 0.6721, 0.8403, 0.5972], ["Ga", 0.5036, 0.0039, 0.5994], ["Ga", 0.6717, 0.3366, 0.601], ["Ga", 0.8373, 0.67, 0.6015], ["Ga", 0.832, 0.1664, 0.5999], ["N", 0.1693, 0.6703, 0.5862], ["N", 0.3344, 0.0037, 0.586], ["N", 0.17, 0.1669, 0.5866], ["N", 0.3373, 0.5031, 0.5866], ["N", 0.5031, 0.8361, 0.5853], ["N", 0.5053, 0.3342, 0.5862], ["N", 0.671, 0.6693, 0.5866], ["N", 0.8389, 0.0044, 0.5855], ["N", 0.6695, 0.172, 0.5859], ["N", 0.8352, 0.5038, 0.5869], ["N", 0.9992, 0.8361, 0.5865], ["N", 0.0022, 0.3352, 0.5863], ["Ga", 0.167, 0.6668, 0.5446], ["Ga", 0.3336, 0.001, 0.5445], ["Ga", 0.1672, 0.1664, 0.5448], ["Ga", 0.3335, 0.5008, 0.5446], ["Ga", 0.4997, 0.8336, 0.5442], ["Ga", 0.5008, 0.3327, 0.5445], ["Ga", 0.668, 0.667, 0.5445], ["Ga", 0.8348, 0.0013, 0.5441], ["Ga", 0.6671, 0.1677, 0.5444], ["Ga", 0.8334, 0.5004, 0.545], ["Ga", 0.9994, 0.8336, 0.5446], ["Ga", 1.0, 0.3337, 0.5447], ["N", 0.0, 0.5, 0.5307], ["N", 0.1667, 0.8333, 0.5307], ["N", 0.0, 0.0, 0.5307], ["N", 0.1667, 0.3333, 0.5307], ["N", 0.3333, 0.6667, 0.5307], ["N", 0.3333, 0.1667, 0.5307], ["N", 0.5, 0.5, 0.5307], ["N", 0.6667, 0.8333, 0.5307], ["N", 0.5, 0.0, 0.5307], ["N", 0.6667, 0.3333, 0.5307], ["N", 0.8333, 0.6667, 0.5307], ["N", 0.8333, 0.1667, 0.5307], ["Ga", 0.0, 0.5, 0.4889], ["Ga", 0.1667, 0.8333, 0.4889], ["Ga", 0.0, 0.0, 0.4889], ["Ga", 0.1667, 0.3333, 0.4889], ["Ga", 0.3333, 0.6667, 0.4889], ["Ga", 0.3333, 0.1667, 0.4889], ["Ga", 0.5, 0.5, 0.4889], ["Ga", 0.6667, 0.8333, 0.4889], ["Ga", 0.5, 0.0, 0.4889], ["Ga", 0.6667, 0.3333, 0.4889], ["Ga", 0.8333, 0.6667, 0.4889], ["Ga", 0.8333, 0.1667, 0.4889], ["N", 0.1667, 0.6667, 0.4752], ["N", 0.3333, 1.0, 0.4752], ["N", 0.1667, 0.1667, 0.4752], ["N", 0.3333, 0.5, 0.4752], ["N", 0.5, 0.8333, 0.4752], ["N", 0.5, 0.3333, 0.4752], ["N", 0.6667, 0.6667, 0.4752], ["N", 0.8333, 1.0, 0.4752], ["N", 0.6667, 0.1667, 0.4752], ["N", 0.8333, 0.5, 0.4752], ["N", 0.0, 0.8333, 0.4752], ["N", 1.0, 0.3333, 0.4752], ["Ga", 0.1667, 0.6667, 0.4334], ["Ga", 0.3333, 1.0, 0.4334], ["Ga", 0.1667, 0.1667, 0.4334], ["Ga", 0.3333, 0.5, 0.4334], ["Ga", 0.5, 0.8333, 0.4334], ["Ga", 0.5, 0.3333, 0.4334], ["Ga", 0.6667, 0.6667, 0.4334], ["Ga", 0.8333, 1.0, 0.4334], ["Ga", 0.6667, 0.1667, 0.4334], ["Ga", 0.8333, 0.5, 0.4334], ["Ga", 0.0, 0.8333, 0.4334], ["Ga", 1.0, 0.3333, 0.4334], ["N", 0.0, 0.5, 0.4197], ["N", 0.1667, 0.8333, 0.4197], ["N", 0.0, 0.0, 0.4197], ["N", 0.1667, 0.3333, 0.4197], ["N", 0.3333, 0.6667, 0.4197], ["N", 0.3333, 0.1667, 0.4197], ["N", 0.5, 0.5, 0.4197], ["N", 0.6667, 0.8333, 0.4197], ["N", 0.5, 0.0, 0.4197], ["N", 0.6667, 0.3333, 0.4197], ["N", 0.8333, 0.6667, 0.4197], ["N", 0.8333, 0.1667, 0.4197], ["Ga", 0.0, 0.5, 0.3778], ["Ga", 0.1667, 0.8333, 0.3778], ["Ga", 0.0, 0.0, 0.3778], ["Ga", 0.1667, 0.3333, 0.3778], ["Ga", 0.3333, 0.6667, 0.3778], ["Ga", 0.3333, 0.1667, 0.3778], ["Ga", 0.5, 0.5, 0.3778], ["Ga", 0.6667, 0.8333, 0.3778], ["Ga", 0.5, 0.0, 0.3778], ["Ga", 0.6667, 0.3333, 0.3778], ["Ga", 0.8333, 0.6667, 0.3778], ["Ga", 0.8333, 0.1667, 0.3778], ["N", 0.1667, 0.6667, 0.3641], ["N", 0.3333, 1.0, 0.3641], ["N", 0.1667, 0.1667, 0.3641], ["N", 0.3333, 0.5, 0.3641], ["N", 0.5, 0.8333, 0.3641], ["N", 0.5, 0.3333, 0.3641], ["N", 0.6667, 0.6667, 0.3641], ["N", 0.8333, 1.0, 0.3641], ["N", 0.6667, 0.1667, 0.3641], ["N", 0.8333, 0.5, 0.3641], ["N", 0.0, 0.8333, 0.3641], ["N", 1.0, 0.3333, 0.3641], ["H", 0.3333, 1.0, 0.3423], ["H", 0.1667, 0.1667, 0.3423], ["H", 0.3333, 0.5, 0.3423], ["H", 0.5, 0.8333, 0.3423], ["H", 0.6667, 0.6667, 0.3423], ["H", 0.6667, 0.1667, 0.3423], ["H", 0.8333, 0.5, 0.3423], ["H", 0.0, 0.8333, 0.3423], ["H", 1.0, 0.3333, 0.3423], ["Ga", 0.9978, 0.4961, 0.0008], ["Ga", 0.1604, 0.8287, 0.001], ["Ga", 0.9955, 0.9979, 0.0004], ["Ga", 0.1657, 0.3319, 0.0002], ["Ga", 0.3333, 0.6654, 0.9987], ["Ga", 0.3294, 0.1634, 0.0023], ["Ga", 0.4972, 0.4984, 0.9996], ["Ga", 0.6649, 0.8299, 0.9978], ["Ga", 0.4984, 0.9968, 0.9992], ["Ga", 0.6635, 0.3287, 0.9997], ["Ga", 0.8291, 0.6604, 0.0], ["Ga", 0.8282, 0.1638, 0.001], ["N", 0.1667, 0.6637, 0.014], ["N", 0.3314, 0.9973, 0.014], ["N", 0.1633, 0.1647, 0.0142], ["N", 0.3321, 0.4986, 0.0134], ["N", 0.4999, 0.8306, 0.013], ["N", 0.4965, 0.3325, 0.0136], ["N", 0.6637, 0.6638, 0.0129], ["N", 0.8282, 0.9964, 0.0137], ["N", 0.6626, 0.1627, 0.0144], ["N", 0.8305, 0.4966, 0.0141], ["N", 0.993, 0.8296, 0.014], ["N", 0.9981, 0.3286, 0.0135], ["Ga", 0.1673, 0.6664, 0.0554], ["Ga", 0.3337, 0.9994, 0.0556], ["Ga", 0.166, 0.1665, 0.0558], ["Ga", 0.3335, 0.5003, 0.0552], ["Ga", 0.5003, 0.8331, 0.0548], ["Ga", 0.5001, 0.3339, 0.0554], ["Ga", 0.6665, 0.6669, 0.055], ["Ga", 0.8321, 0.999, 0.0553], ["Ga", 0.6658, 0.166, 0.0556], ["Ga", 0.833, 0.4998, 0.0555], ["Ga", 0.9989, 0.8328, 0.0555], ["Ga", 0.9998, 0.3327, 0.0554], ["N", 0.0, 0.5, 0.0692], ["N", 0.1667, 0.8333, 0.0692], ["N", 0.0, 0.0, 0.0692], ["N", 0.1667, 0.3333, 0.0692], ["N", 0.3333, 0.6667, 0.0692], ["N", 0.3333, 0.1667, 0.0692], ["N", 0.5, 0.5, 0.0692], ["N", 0.6667, 0.8333, 0.0692], ["N", 0.5, 0.0, 0.0692], ["N", 0.6667, 0.3333, 0.0692], ["N", 0.8333, 0.6667, 0.0692], ["N", 0.8333, 0.1667, 0.0692], ["Ga", 0.0, 0.5, 0.1111], ["Ga", 0.1667, 0.8333, 0.1111], ["Ga", 0.0, 0.0, 0.1111], ["Ga", 0.1667, 0.3333, 0.1111], ["Ga", 0.3333, 0.6667, 0.1111], ["Ga", 0.3333, 0.1667, 0.1111], ["Ga", 0.5, 0.5, 0.1111], ["Ga", 0.6667, 0.8333, 0.1111], ["Ga", 0.5, 0.0, 0.1111], ["Ga", 0.6667, 0.3333, 0.1111], ["Ga", 0.8333, 0.6667, 0.1111], ["Ga", 0.8333, 0.1667, 0.1111], ["N", 0.1667, 0.6667, 0.1248], ["N", 0.3333, 1.0, 0.1248], ["N", 0.1667, 0.1667, 0.1248], ["N", 0.3333, 0.5, 0.1248], ["N", 0.5, 0.8333, 0.1248], ["N", 0.5, 0.3333, 0.1248], ["N", 0.6667, 0.6667, 0.1248], ["N", 0.8333, 1.0, 0.1248], ["N", 0.6667, 0.1667, 0.1248], ["N", 0.8333, 0.5, 0.1248], ["N", 0.0, 0.8333, 0.1248], ["N", 1.0, 0.3333, 0.1248], ["Ga", 0.1667, 0.6667, 0.1666], ["Ga", 0.3333, 1.0, 0.1666], ["Ga", 0.1667, 0.1667, 0.1666], ["Ga", 0.3333, 0.5, 0.1666], ["Ga", 0.5, 0.8333, 0.1666], ["Ga", 0.5, 0.3333, 0.1666], ["Ga", 0.6667, 0.6667, 0.1666], ["Ga", 0.8333, 1.0, 0.1666], ["Ga", 0.6667, 0.1667, 0.1666], ["Ga", 0.8333, 0.5, 0.1666], ["Ga", 0.0, 0.8333, 0.1666], ["Ga", 1.0, 0.3333, 0.1666], ["N", 0.0, 0.5, 0.1803], ["N", 0.1667, 0.8333, 0.1803], ["N", 0.0, 0.0, 0.1803], ["N", 0.1667, 0.3333, 0.1803], ["N", 0.3333, 0.6667, 0.1803], ["N", 0.3333, 0.1667, 0.1803], ["N", 0.5, 0.5, 0.1803], ["N", 0.6667, 0.8333, 0.1803], ["N", 0.5, 0.0, 0.1803], ["N", 0.6667, 0.3333, 0.1803], ["N", 0.8333, 0.6667, 0.1803], ["N", 0.8333, 0.1667, 0.1803], ["Ga", 0.0, 0.5, 0.2221], ["Ga", 0.1667, 0.8333, 0.2221], ["Ga", 0.0, 0.0, 0.2221], ["Ga", 0.1667, 0.3333, 0.2221], ["Ga", 0.3333, 0.6667, 0.2221], ["Ga", 0.3333, 0.1667, 0.2221], ["Ga", 0.5, 0.5, 0.2221], ["Ga", 0.6667, 0.8333, 0.2221], ["Ga", 0.5, 0.0, 0.2221], ["Ga", 0.6667, 0.3333, 0.2221], ["Ga", 0.8333, 0.6667, 0.2221], ["Ga", 0.8333, 0.1667, 0.2221], ["N", 0.1667, 0.6667, 0.2358], ["N", 0.3333, 1.0, 0.2358], ["N", 0.1667, 0.1667, 0.2358], ["N", 0.3333, 0.5, 0.2358], ["N", 0.5, 0.8333, 0.2358], ["N", 0.5, 0.3333, 0.2358], ["N", 0.6667, 0.6667, 0.2358], ["N", 0.8333, 1.0, 0.2358], ["N", 0.6667, 0.1667, 0.2358], ["N", 0.8333, 0.5, 0.2358], ["N", 0.0, 0.8333, 0.2358], ["N", 1.0, 0.3333, 0.2358], ["H", 0.3333, 1.0, 0.2576], ["H", 0.1667, 0.1667, 0.2576], ["H", 0.3333, 0.5, 0.2576], ["H", 0.5, 0.8333, 0.2576], ["H", 0.6667, 0.6667, 0.2576], ["H", 0.6667, 0.1667, 0.2576], ["H", 0.8333, 0.5, 0.2576], ["H", 0.0, 0.8333, 0.2576], ["H", 1.0, 0.3333, 0.2576], ["O", 0.212, 0.8823, 0.7408], ["N", 0.668, 0.8228, 0.956], ["N", 0.6684, 0.8087, 0.7475], ["N", 0.8197, 0.1532, 0.6403], ["Mg", 0.4933, 0.3243, 0.9422], ["O", 0.141, 0.663, 0.7715], ["Hf", 0.913, 0.2865, 0.7231], ["Hf", 0.8144, 0.9864, 0.6687], ["O", 0.3411, 0.7003, 0.8539], ["O", 0.0031, 0.1642, 0.9124], ["O", 0.1639, 0.0007, 0.9125], ["O", 0.8994, 0.119, 0.7447], ["O", 0.1719, 0.8377, 0.8625], ["O", 0.9499, 0.1638, 0.8597], ["Hf", 0.7871, 0.4474, 0.878], ["O", 0.1895, 0.3334, 0.9602], ["Hf", 0.5027, 0.3492, 0.6669], ["Hf", 0.3059, 0.3438, 0.7343], ["N", 0.4997, 0.0113, 0.6389], ["O", 0.6849, 0.8406, 0.6375], ["O", 0.4074, 0.9839, 0.7996], ["O", 0.4742, 0.214, 0.746], ["O", 0.8528, 0.9657, 0.7988], ["Hf", 0.3348, 0.8308, 0.7678], ["Hf", 0.3221, 0.5005, 0.9328], ["O", 0.8488, 0.7942, 0.9099], ["O", 0.2944, 0.1585, 0.8634], ["Hf", 0.7591, 0.1227, 0.8452], ["Hf", 0.5691, 0.1491, 0.7781], ["Mg", 0.1885, 0.5244, 0.7524], ["O", 0.6725, 0.0057, 0.9124], ["N", 0.9917, 0.492, 0.6407], ["N", 0.7006, 0.0385, 0.6945], ["Hf", 0.9919, 0.3185, 0.6558], ["O", 0.3532, 0.2116, 0.6398], ["O", 0.8188, 0.6488, 0.9591], ["Hf", 0.0176, 0.8535, 0.6674], ["N", 0.4742, 0.1593, 0.9095], ["O", 0.5233, 0.5067, 0.6386], ["Hf", 0.6618, 0.413, 0.7433], ["Mg", 0.8365, 0.4798, 0.9441], ["O", 0.8052, 0.1446, 0.9611], ["N", 0.8499, 0.3242, 0.8585], ["O", 0.3167, 0.4609, 0.77], ["N", 0.491, 0.9899, 0.9582], ["O", 0.7096, 0.1174, 0.8033], ["N", 0.6567, 0.3186, 0.9603], ["O", 0.2073, 0.1399, 0.7356], ["Hf", 0.1559, 0.1571, 0.9372], ["O", 0.5101, 0.1958, 0.6894], ["O", 0.8234, 0.3299, 0.9132], ["N", 0.3856, 0.9074, 0.6971], ["O", 0.3709, 0.7019, 0.7413], ["Hf", 0.1935, 0.6865, 0.8827], ["N", 0.3355, 0.6594, 0.9576], ["Hf", 0.6336, 0.4892, 0.824], ["O", 0.9641, 0.918, 0.851], ["Hf", 0.7444, 0.9943, 0.7688], ["Hf", 0.9587, 0.7691, 0.8761], ["N", 0.8033, 0.6212, 0.8501], ["O", 0.6746, 0.3476, 0.6429], ["Mg", 0.1856, 0.1855, 0.6624], ["Hf", 0.4682, 0.8641, 0.8308], ["O", 0.1688, 0.4869, 0.9009], ["O", 0.3204, 0.1586, 0.9613], ["O", 0.6023, 0.3362, 0.8546], ["Hf", 0.3595, 0.0223, 0.8776], ["O", 0.134, 0.3543, 0.728], ["Mg", 0.985, 0.829, 0.9435], ["N", 0.5679, 0.72, 0.6931], ["O", 0.8505, 0.3358, 0.6858], ["N", 0.4963, 0.6554, 0.9098], ["N", 0.3251, 0.8424, 0.9088], ["N", 0.9929, 0.0073, 0.9599], ["O", 0.4775, 0.4838, 0.8522], ["N", 0.9837, 0.6095, 0.8958], ["O", 0.1568, 0.3189, 0.6384], ["O", 0.6361, 0.375, 0.7879], ["Hf", 0.3346, 0.0575, 0.7154], ["O", 0.5255, 0.0403, 0.8551], ["Hf", 0.6407, 0.1428, 0.6671], ["Mg", 0.4964, 0.662, 0.8663], ["O", 0.8322, 0.6202, 0.744], ["Hf", 0.8276, 0.0099, 0.9381], ["Hf", 0.9758, 0.3161, 0.8911], ["O", 0.1635, 0.8469, 0.6385], ["Hf", 0.3322, 0.8512, 0.6567], ["N", 0.1497, 0.8261, 0.9612], ["Hf", 0.0325, 0.6793, 0.7367], ["Hf", 0.5316, 0.8684, 0.7156], ["Hf", 0.782, 0.8214, 0.8272], ["Hf", 0.3115, 0.9798, 0.941], ["O", 0.7541, 0.2891, 0.7464], ["N", 0.6447, 0.8712, 0.8455], ["N", 0.8838, 0.8765, 0.6966], ["Hf", 0.6441, 0.168, 0.9347], ["O", 0.6824, 0.4877, 0.6955], ["O", 0.8619, 0.6766, 0.642], ["Mg", 0.1551, 0.6588, 0.948], ["N", 0.6352, 0.6499, 0.8036], ["O", 0.9989, 0.9984, 0.6413], ["O", 0.3303, 0.3278, 0.914], ["Mg", 0.0169, 0.0657, 0.7203], ["Hf", 0.505, 0.6391, 0.7717], ["Hf", 0.7152, 0.7064, 0.7168], ["O", 0.6371, 0.4673, 0.9079], ["O", 0.35, 0.339, 0.6916], ["Hf", 0.8592, 0.5166, 0.6659], ["O", 0.0162, 0.4977, 0.7298], ["N", 0.3521, 0.6889, 0.6414], ["Hf", 0.6638, 0.6546, 0.9317], ["N", 0.5517, 0.9909, 0.753], ["O", 0.9986, 0.4976, 0.962], ["O", 0.4371, 0.7559, 0.7947], ["O", 0.1862, 0.0209, 0.6855], ["O", 0.0015, 0.686, 0.6918], ["Hf", 0.5168, 0.6732, 0.6535], ["Mg", 0.0879, 0.1014, 0.8648], ["Hf", 0.4546, 0.3376, 0.8803], ["O", 0.9946, 0.1765, 0.6866], ["O", 0.5386, 0.5085, 0.741], ["O", 0.4977, 0.4994, 0.958], ["Hf", 0.4959, 0.8273, 0.9325]]}, "definitions": "The barrier for holes is the channel's valence edge less the insulator's, and that for electrons is the insulator's conduction edge less the channel's. By our own rule, the glass's valence edge passes over one filled level for every 20 anions, which in oxides usually puts it 0.2 to 0.7 eV under the highest, and with nitrogen can put it further. Its conduction edge passes over up to as many empty levels that are spread over fewer than ten atoms.", "run_times": ["r²SCAN and HSE06 on the channel's crystal (4 atoms): 11 s on 16 vCPUs (Intel Xeon).", "melt, quench and vibrations of the glass with PET-MAD, 6 runs (103 atoms): 2,665 to 5,043 s each on 4 vCPUs (AMD EPYC).", "r²SCAN relaxation of the glass in the DFT code, 6 runs (103 atoms): 160 to 564 s each on 16 vCPUs (AMD EPYC, Intel Xeon).", "levels of the glass in the DFT code, once with HSE06 and twice with dielectric-dependent PBE0, 6 runs (103 atoms): 505 to 885 s each on 16 vCPUs (AMD EPYC, Intel Xeon).", "melt and quench of the insulator on the channel with PET-MAD, 10 runs (291 atoms): 1,194 to 2,089 s each on 16 vCPUs (AMD EPYC).", "r²SCAN relaxation of the stack in the DFT code, 10 runs (381 atoms): 440 to 851 s each on 16 vCPUs (AMD EPYC, Intel Xeon)."]}